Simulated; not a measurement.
{"formula": "La2CuN2F2", "space_group": "I4/mmm", "property": "phonon spectrum", "method": {"name": "harmonic phonons by finite displacements in r²SCAN", "program": "The DFT code for the forces and phonopy 4.13 for the interpolation, with our own scripts for the force constants and sums", "known_error": "In our tests on crystals that r²SCAN makes metals without moments, the entropy at 298 K was typically 2% from the measured one and at worst 13% too low (13 crystals), the highest optical frequency at Γ, without any longitudinal shift, typically 4% and at worst 14% (14), and the zone's boundary wasn't tested."}, "notes": ["The force constants are from frozen waves at 4 distinct wavevectors, on a superlattice that is at least 8 Å across.", "The electrons are smeared by 0.15 eV, which weakens any anomaly that comes from the Fermi surface.", "The sums over the modes are given whether or not the crystal survives to each temperature, and leave out anharmonicity, thermal expansion and the electrons' part.", "The k-points can move a metal's low modes far: in our tests a denser mesh raised one by half in one metal, and made a large imaginary one real in another.", "An instability that the Fermi surface causes between the calculated wavevectors could be missed, as could a weak one to a uniform strain.", "The Debye temperature is that of a Debye spectrum with the same mean frequency, and can lie far from the usual one, which rests on the sound waves.", "Wavevectors q are in the reciprocal axes of the conventional cell."], "caution": "Some of these results are doubtful; see the notes after them.", "values": {"has_imaginary_modes": false, "highest_frequency_cm-1": 534, "optical_frequencies_at_gamma_cm-1": [90, 90, 137, 159, 159, 180, 180, 226, 227, 227, 270, 280, 280, 338, 338, 457, 500, 500], "frequencies_at_zone_boundary_cm-1": {"q = (0, 0, 1)": [56, 56, 67, 67, 105, 158, 161, 161, 168, 174, 185, 185, 272, 272, 284, 305, 341, 341, 487, 500, 500], "q = (1/2, 0, 1/2)": [80, 88, 92, 109, 121, 168, 172, 194, 207, 230, 234, 237, 237, 247, 252, 297, 341, 375, 449, 452, 501], "q = (1/2, 1/2, 0)": [104, 112, 128, 134, 149, 156, 160, 162, 174, 217, 235, 240, 244, 256, 256, 259, 285, 304, 388, 526, 534]}, "dispersion_cm-1": {"(ζ, 0, 0)": {"ζ = 0": [0, 0, 0, 90, 90, 137, 159, 159, 180, 180, 226, 227, 227, 270, 280, 280, 338, 338, 457, 500, 500], "ζ = 1/4*": [12, 65, 87, 112, 116, 136, 176, 180, 195, 207, 219, 226, 228, 258, 268, 290, 339, 389, 418, 480, 500], "ζ = 1/2*": [80, 83, 88, 113, 131, 152, 180, 193, 208, 230, 234, 236, 237, 249, 250, 297, 341, 376, 448, 453, 501], "ζ = 3/4*": [72, 81, 89, 107, 119, 153, 168, 176, 184, 201, 204, 212, 260, 267, 272, 297, 341, 389, 439, 481, 500], "ζ = 1": [56, 56, 67, 67, 105, 158, 161, 161, 168, 174, 185, 185, 272, 272, 284, 305, 341, 341, 487, 500, 500]}, "(ζ, ζ, 0)": {"ζ = 0": [0, 0, 0, 90, 90, 137, 159, 159, 180, 180, 226, 227, 227, 270, 280, 280, 338, 338, 457, 500, 500], "ζ = 1/8": [38, 45, 84, 93, 100, 139, 167, 173, 182, 207, 227, 227, 234, 258, 277, 280, 330, 399, 439, 471, 509], "ζ = 1/4*": [32, 86, 111, 113, 133, 144, 177, 186, 208, 219, 222, 225, 227, 248, 270, 292, 313, 375, 443, 447, 516], "ζ = 3/8*": [75, 114, 121, 127, 146, 157, 163, 175, 181, 223, 225, 242, 247, 252, 274, 275, 289, 309, 407, 505, 528], "ζ = 1/2": [104, 112, 128, 134, 149, 156, 160, 162, 174, 217, 235, 240, 244, 256, 256, 259, 285, 304, 388, 526, 534]}, "(0, 0, ζ)": {"ζ = 0": [0, 0, 0, 90, 90, 137, 159, 159, 180, 180, 226, 227, 227, 270, 280, 280, 338, 338, 457, 500, 500], "ζ = 1/4*": [17, 17, 38, 88, 88, 141, 159, 159, 181, 181, 213, 220, 235, 278, 278, 280, 338, 338, 461, 500, 500], "ζ = 1/2*": [33, 33, 72, 83, 83, 148, 160, 160, 183, 183, 188, 207, 256, 276, 276, 293, 339, 339, 472, 500, 500], "ζ = 3/4*": [47, 47, 74, 74, 96, 157, 161, 161, 167, 184, 184, 189, 273, 273, 276, 302, 341, 341, 483, 500, 500], "ζ = 1": [56, 56, 67, 67, 105, 158, 161, 161, 168, 174, 185, 185, 272, 272, 284, 305, 341, 341, 487, 500, 500]}}, "density_of_states": {"bin_width_cm-1": 40, "percent_of_modes": [1, 4, 13, 10, 14, 16, 13, 7, 4, 2, 4, 4, 5, 1]}, "mean_frequency_cm-1": 239, "mean_frequency_by_element_cm-1": {"La": 127, "Cu": 199, "N": 374, "F": 235}, "debye_temperature_of_the_mean_frequency_K": 458, "widest_gap_cm-1": 0, "zero_point_energy_meV_per_atom": 44.4, "vibrational_free_energy_meV_per_atom": {"50 K": 44, "100 K": 42, "200 K": 28, "298 K": 5, "600 K": -106, "1000 K": -312}, "vibrational_entropy_J_per_K_mol_atoms": {"50 K": 2.0, "100 K": 7.4, "200 K": 18.3, "298 K": 26.6, "600 K": 42.8, "1000 K": 55.3}, "isochoric_heat_capacity_J_per_K_mol_atoms": {"50 K": 4.4, "100 K": 11.8, "200 K": 19.2, "298 K": 21.9, "600 K": 24.1, "1000 K": 24.6}, "isochoric_specific_heat_at_298_K_J_per_g_K": 0.377, "mean_on_site_force_constant_N_per_m": {"La": 154, "Cu": 172, "N": 126, "F": 65}, "rms_displacement_along_one_axis_at_298_K_Å": null, "rms_displacement_along_one_axis_at_0_K_Å": null, "rms_displacement_by_axis_at_298_K_Å": null}, "structure": {"cell": {"a": 4.007, "c": 13.002}, "sites": [["La", "4e", 0, 0, 0.3767], ["Cu", "2a", 0, 0, 0], ["N", "4c", 0, 0.5, 0], ["F", "4d", 0, 0.5, 0.25]], "relaxed_in": "r²SCAN", "starting_structure": "a calculated one from the Materials Project"}, "ground_state": {"method": "r²SCAN", "program": "dft", "energy_above_hull_meV_per_atom": 128, "magnetic_order": "none"}, "notes_on_the_results": {"notes": ["No mode is imaginary at the wavevectors that were calculated. Between them the interpolation dips to 17i cm⁻¹ in a few modes, which is probably its own error. Calculated directly at q = (1/8, 1/8, 0), where it gave 17i, the lowest mode is 38 cm⁻¹.", "The zone's boundary is listed only where a wave doubles the cell. The softest mode there has 70% of its kinetic energy on La and 21% on Cu, and moves the atoms mostly perpendicular to c.", "The spectrum has no gap wider than 6 cm⁻¹.", "The displacements are unsettled and may be far off, and the sums at 50 to 200 K are less sure than the rest, since they rest on the longest waves, which the interpolation makes too soft.", "The dispersion's lines are in the reciprocal axes of the conventional cell, and run from Γ up to the wave that doubles the primitive cell. A point with * is interpolated, which is least sure for the lowest branches, and can make a real mode imaginary. On a superlattice under 10 Å across, a low mode with * can be off by half or more, as one was in our test of HfVGe. Here the interpolation may well make the lowest modes too soft."]}, "run_times": {"this_property": ["r²SCAN single point (7 atoms, 1,024 k-points): 21 s on 4 vCPUs (Intel Xeon).", "r²SCAN single point, 27 runs: from 29 s (7 atoms, 1,024 k-points) to 8.2 min (56 atoms, 120 k-points) on 16 vCPUs, summing to 37 min.", "phonopy, phonon spectrum and thermal properties from given force constants (7 atoms): 2 s on 4 vCPUs (AMD EPYC).", "phonopy, phonon density of states from given force constants (7 atoms): 2 s on 4 vCPUs (AMD EPYC).", "phonopy, phonon dispersion from given force constants (7 atoms): 2 s on 4 vCPUs (AMD EPYC).", "Together these used 9.9 vCPU-hours."]}}